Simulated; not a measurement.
{"formula": "AgInSnS4", "space_group": "Imma", "property": "spin–orbit splittings at the band edges", "method": {"name": "r²SCAN with spin–orbit coupling", "program": "dft", "known_error": "In our tests on 11 semiconductors with no atom heavier than tellurium, r²SCAN's split-off energies were typically 5% under the measured ones (in Carrier and Wei, arXiv:cond-mat/0403409), while its gaps are usually too narrow, and its spin splittings have had only one test against measurement (Sakano et al., arXiv:1205.3005)."}, "notes": ["The bands, and so the gap, were made self-consistent with spin–orbit coupling, with no atom moved.", "The crystal has an inversion, which with time reversal keeps every level twofold, so no band's spins are split.", "Coordinates of k are in the reciprocal axes of the conventional cell.", "The remaining notes are on the crystal's structure and ground state.", "r²SCAN puts Cu's and Ag's filled d levels too high, so such a compound's gap is typically 0.6 to 1.1 eV too narrow, and can close."], "values": {"r²SCAN_gap_without_the_coupling_eV": 0.92, "r²SCAN_gap_with_the_coupling_eV": 0.92, "valence_top_at": "near k = (0, 0.5, 0)", "conduction_bottom_at": "Γ", "valence_spin_splitting_meV": 0, "valence_spin_splitting_coefficient_α_eV_Å": 0, "conduction_spin_splitting_meV": 0, "conduction_spin_splitting_coefficient_α_eV_Å": 0}, "structure": {"cell": {"a": 7.65, "b": 7.657, "c": 10.825}, "sites": [["Ag", "4e", 0, 0.25, 0.6177], ["In", "4a", 0, 0, 0], ["Sn", "4c", 0.25, 0.25, 0.25], ["S", "8h", 0, 0.0186, 0.2457], ["S", "8i", 0.2324, 0.25, 0.014]], "relaxed_in": "r²SCAN", "starting_structure": "a calculated one from the Materials Project"}, "ground_state": {"method": "r²SCAN", "program": "dft", "energy_above_hull_meV_per_atom": 0, "magnetic_order": "none"}, "notes_on_the_results": {"notes": ["Without the coupling, neither edge is a threefold level that lies clear of the other bands, so no split-off energy is given."]}, "run_times": {"this_property": ["r²SCAN+SOC single point with band energies (14 atoms, 48 k-points, with a search for the band edges over many further k-points): 20 s on 16 vCPUs (AMD EPYC)."]}}